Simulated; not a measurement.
{"series": "Reduction of M(V) with only water's ligands, at a net charge of +1, to M(IV), with no proton", "what_changes": "the element M", "about": "These values are gathered from the members' own records, and the series may have further members that aren't given here. A pair of members is compared in the methods that have both. The methods disagree on it if two put it in opposite orders, each by more than any stated margin, and it's otherwise too close to tell if one is within that margin. Signs are counted likewise. A percentage is null where the mean size is within the margin. Agreement between methods doesn't show that they're right.", "quantities": [{"quantity": "standard potential against the hydrogen electrode, in V, with 12 outer waters", "methods_and_checks": ["Single points in def2-TZVPD and SMD water, with any CCSD(T) in a local approximation (DLPNO) and near its basis limit, on B3LYP-D4's structures and vibrations of the lowest forms that a learned potential proposed, at 25 °C. Any CCSD(T) has ωB97M-V's outer waters. All methods share their arrangements, which scatter by about 6 kJ/mol a solute, so small differences between members may be chance. Against 76 potentials that were measured, or follow from measured constants, ωB97M-V's values with 12 outer waters were 0.20 V off on average (34% of their mean size), with a mean error of +0.12. The other methods' average misses were: PBE0-D3(BJ) 0.19, r²SCAN-D4 0.31, CCSD(T) 0.08 (on 12). Between like-charged cases that differ only in the ion or the ligand, the 104 changes were off by 35% of their measured mean size, and 96% of the 83 of 0.2 V or more had the right sign. Within one oxidation state, the 46 changes were off by 14% of their measured mean size, and 100% of the 35 of 0.2 V or more had the right sign. The check of ωB97M-V, whose marks were 0.3 V, 50% and 85%, was passed."], "members": [{"member": "V", "note": "[VO₂(H₂O)₄]⁺ + e⁻ ⇌ [VO(OH)₂(H₂O)₂] + H₂O.", "ωB97M-V": 0.86, "PBE0-D3(BJ)": 0.91, "r²SCAN-D4": 0.28}, {"member": "Mo", "note": "[MoO(OH)₂(H₂O)₃]⁺ + e⁻ ⇌ [Mo(OH)₄(H₂O)₂].", "ωB97M-V": -0.33, "PBE0-D3(BJ)": -0.38, "r²SCAN-D4": -0.6}, {"member": "W", "note": "[WO(OH)₂(H₂O)₃]⁺ + e⁻ ⇌ [W(OH)₄(H₂O)₂].", "ωB97M-V": -0.97, "PBE0-D3(BJ)": -0.96, "r²SCAN-D4": -1.15}], "agreement": {"margin": 0.05, "all methods": {"on_each_member's_sign": {"agree": 3, "disagree": 0}, "on_each_pair's_order": {"agree": 3, "disagree": 0}}, "PBE0-D3(BJ) against ωB97M-V": {"on_each_member's_sign": {"agree": 3, "disagree": 0}, "on_each_pair's_order": {"agree": 3, "disagree": 0}, "mean_difference": 0.00333, "mean_absolute_difference_as_percent_of_the_mean_size": 5.1, "mean_absolute_difference_in_changes_between_members_as_percent_of_their_mean_size": 5.5}, "r²SCAN-D4 against ωB97M-V": {"on_each_member's_sign": {"agree": 3, "disagree": 0}, "on_each_pair's_order": {"agree": 3, "disagree": 0}, "mean_difference": -0.343, "mean_absolute_difference_as_percent_of_the_mean_size": 47.7, "mean_absolute_difference_in_changes_between_members_as_percent_of_their_mean_size": 21.9}}}, {"quantity": "standard potential against the hydrogen electrode, in V, with no outer waters", "methods_and_checks": ["Single points in def2-TZVPD and SMD water, with any CCSD(T) in a local approximation (DLPNO) and near its basis limit, on B3LYP-D4's structures and vibrations of the lowest forms that a learned potential proposed, at 25 °C. Each species' form was chosen by ωB97M-V, allowing for outer waters, and so needn't be its lowest without them, or in another method. Against 76 potentials that were measured, or follow from measured constants, ωB97M-V's values with no outer waters were 0.47 V off on average (83% of their mean size), with a mean error of +0.43. The other methods' average misses were: PBE0-D3(BJ) 0.36, r²SCAN-D4 0.27, LC-ωPBE-D3(BJ) 0.44, CCSD(T) 0.29 (on 12). Between like-charged cases that differ only in the ion or the ligand, the 104 changes were off by 29% of their measured mean size, and 99% of the 83 of 0.2 V or more had the right sign. Within one oxidation state, the 46 changes were off by 18% of their measured mean size, and 100% of the 35 of 0.2 V or more had the right sign. The check of ωB97M-V, whose marks were 0.3 V, 50% and 85%, was missed."], "members": [{"member": "V", "note": "[VO₂(H₂O)₄]⁺ + e⁻ ⇌ [VO(OH)₂(H₂O)₂] + H₂O.", "ωB97M-V": 1.16, "PBE0-D3(BJ)": 0.94, "r²SCAN-D4": 0.43, "LC-ωPBE-D3(BJ)": 1.01}, {"member": "Mo", "note": "[MoO(OH)₂(H₂O)₃]⁺ + e⁻ ⇌ [Mo(OH)₄(H₂O)₂].", "PBE0-D3(BJ)": -0.42, "r²SCAN-D4": -0.62, "LC-ωPBE-D3(BJ)": -0.3}, {"member": "W", "note": "[WO(OH)₂(H₂O)₃]⁺ + e⁻ ⇌ [W(OH)₄(H₂O)₂].", "ωB97M-V": -0.71, "PBE0-D3(BJ)": -0.92, "r²SCAN-D4": -1.08, "LC-ωPBE-D3(BJ)": -0.82}]}]}